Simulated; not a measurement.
{"formula": "LiGaS2", "space_group": "Pna2_1", "property": "an insulator's quasiparticle gap, with spin–orbit coupling", "method": {"name": "G₀W₀ with spin–orbit coupling, starting from the crystal as relaxed in r²SCAN", "program": "dft", "run_in": "G₀W₀ with spin–orbit coupling", "as_run": ["G₀W₀ from r²SCAN, by the DFT code, on the structure that r²SCAN relaxed in the DFT code, with the screening's full dependence on frequency and without phonons. Each band edge is then moved as spin–orbit coupling moves it in r²SCAN."], "by_quantity": ["band gap, least direct gap: G₀W₀ from r²SCAN, plus r²SCAN's shift by spin–orbit coupling"], "in_general": "One step of many-body perturbation theory corrects the band edges, usually r²SCAN's. With elements beyond Ni, each then moves as spin–orbit coupling moves it in r²SCAN. Excitons and phonons are left out. On 23 heavy-atom crystals it missed measured gaps by 0.2 eV on average and 0.9 at worst, mostly too wide. Beyond those, CsF's was 0.8 too narrow. Copper's filled d levels make gaps about 1 eV too narrow, probably partly because our basis is incomplete. The DFT code calculates the quasiparticle levels, and r²SCAN's with and without the coupling. Our own scripts extrapolate the first in plane waves and k-points, interpolate them onto the crystal's denser bands, and add the coupling's effect.", "caveats": ["No parameter was fitted to measurement, but r²SCAN is G₀W₀'s usual start here because it came nearest to measured gaps in tests, which may have included this crystal."]}, "notes": ["G₀W₀ from r²SCAN, by the DFT code, on the structure that r²SCAN relaxed in the DFT code, with the screening's full dependence on frequency and without phonons. Each band edge is then moved as spin–orbit coupling moves it in r²SCAN."], "values": {"band_gap_by_G₀W₀_plus_r²SCAN's_shift_by_spin–orbit_coupling_in_eV": 4.89, "least_direct_gap_by_G₀W₀_plus_r²SCAN's_shift_by_spin–orbit_coupling_in_eV": 4.89, "excess_of_the_least_direct_gap_over_the_band_gap_by_G₀W₀_plus_r²SCAN's_shift_by_spin–orbit_coupling_in_eV": 0}, "structure": {"cell": {"a": 6.532, "b": 7.87, "c": 6.244}, "sites": [["Li", "4a", 0.0854, 0.1224, 0], ["Ga", "4a", 0.0734, 0.626, 0.0037], ["S", "4a", 0.0663, 0.6163, 0.3699], ["S", "4a", 0.0944, 0.1363, 0.3892]], "relaxed_in": "r²SCAN", "starting_structure": "a measured one from the Crystallography Open Database"}, "notes_on_the_results": {"notes": ["Band gap in G₀W₀, with spin–orbit coupling: 4.89 eV, direct, at Γ. Without the coupling the band gap is 4.90 eV. The steps and the error that follow are of that gap.", "In r²SCAN, G₀W₀'s two edge states lie 3.66 eV apart. With bare exact exchange in place of r²SCAN's exchange and correlation they would lie 10.6 eV apart, so screening takes back 5.7 eV. The quasiparticles' weights Z are 0.78 at the top and 0.81 at the bottom.", "Convergence: 16 k-points, with the screening and the empty bands cut off at 100 eV, give an unconverged 4.87 eV. Extrapolating the mesh, from 8 and 16 points, changes that by 0.00 eV. Extrapolating the basis, by runs with harder PAW files and cutoffs of up to 260 eV on a coarser mesh, and by a remainder that is fitted to higher cutoffs in small cells, changes it by +0.03 eV. The numerical error is about ±0.05 eV, mostly from the basis."], "on_the_method": {"caveats": ["The numerical error is about ±0.05 eV, mostly from the basis."], "uncertainty_of_the_calculation": {"band gap": "0.05 eV"}}}, "run_times": {"this_calculation": ["G₀W₀@r²SCAN quasiparticle energies with their ground state, 5 runs (16 atoms): from 7 s (2 k-points, 785 bands, 100 eV screening cutoff) to 72 s (16 k-points, 785 bands, 100 eV screening cutoff) on 4 vCPUs (AMD EPYC), summing to 2.7 min.", "G₀W₀@r²SCAN quasiparticle energies with their ground state (16 atoms, 2 k-points, 3,128 bands, 260 eV screening cutoff): 47 s on 16 vCPUs (AMD EPYC).", "r²SCAN single point with band energies (16 atoms, 36 k-points, bands at 2 k-points): 7 s on 4 vCPUs (AMD EPYC).", "r²SCAN+SOC single point with band energies (16 atoms, 36 k-points, with a search for the band edges over many further k-points): 31 s on 16 vCPUs (Intel Xeon).", "Together these used 32 vCPU-minutes."]}}